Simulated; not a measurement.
{"formula": "CuGaO2", "space_group": "R-3m", "property": "point defect", "of": {"defect": "Ni on Cu's site"}, "method": {"name": "r²SCAN supercell at one k-point, searched from several starting structures in PBEsol, relaxed in VASP, given its energies by single points in our DFT code, corrected for its size, and set against HSE06's band edges", "program": "VASP 6.6.1 for the supercells' structures, with our DFT code for their energies, our DFT code for the band edges and the permittivity, and pydefect 0.10.1 for the correction", "known_error": "Twenty-nine levels of Ti to Cu, nearly all in tetrahedral semiconductors, were 0.2 eV from measured ones on average, but both in gaps of over 3.5 eV were 0.8 too high; formation energies were 0.5 eV off for Schottky and Frenkel pairs, nearly all in halides, and a like calculation of neutral oxygen vacancies was 0.8 eV off. All those tests but the oxygen vacancies' had VASP's energies for the supercells, and not our DFT code's. The cells weren't relaxed again in our DFT code, which would usually change the energies only slightly. A capture's relaxation and emission peak are more sensitive to that."}, "notes": ["Charges from +3 to −1 were calculated, in a supercell of 80 atoms whose images lie 10.3 Å apart. There, at one mean-value k-point, away from Γ, VASP relaxed 19 defect structures with PBEsol, and then, with r²SCAN, the best at each charge that the defect held. A relaxation stops, often at its first step in the second functional, once it is predicted to gain under 4 meV more in the first or 8 meV in the second, and that gain is counted. One that runs out of steps may have up to 50 meV left. The size correction (after Kumagai and Oba) uses a static permittivity of 6.9 to 11.3 by axis.", "Where Ni has a partly filled d or f shell, its levels are less sure, since r²SCAN misplaces such a shell.", "O₂ is taken as no richer than at 1000 K and 1 bar, and all else is at 0 K.", "The remaining notes are on the crystal's structure and ground state.", "r²SCAN puts Cu's and Ag's filled d levels too high, so such a compound's gap is typically 0.8 to 1.5 eV too narrow, and can close."], "caution": "Some of these results are doubtful; see the notes after them.", "structure": {"cell": {"a": 2.966, "c": 17.149}, "sites": [["Cu", "3a", 0, 0, 0], ["Ga", "3b", 0, 0, 0.5], ["O", "6c", 0, 0, 0.1079]], "relaxed_in": "r²SCAN", "starting_structure": "a calculated one from the Materials Project"}, "values": {"host_band_gap_eV": 2.45, "stable_charges": [1, 0, -1], "transition_levels": [{"charges": "+1/0", "above_valence_band_eV": 1.01, "below_conduction_band_eV": 1.44}, {"charges": "0/-1", "above_valence_band_eV": 2.13, "below_conduction_band_eV": 0.32}], "formation_energy_with_fermi_level_at_valence_band_top_eV": {"+1": 0.56, "0": 1.57, "-1": 3.7}, "formation_energy_with_fermi_level_in_mid_gap_eV": 1.57, "growth_for_these_energies": {"favours_the_defect": "most", "chemical_potentials_from_elements_at_0_K_eV": {"Ni": -0.98, "Cu": 0.0}, "in_equilibrium_with": ["elemental Cu", "solid NiGa₂O₄ from OQMD"]}, "unpaired_electrons": {"+1": 2, "0": 1, "-1": 0}, "capture_of_a_carrier": {"charge_before": 1, "captures": "electron", "zero_phonon_line_eV": 1.44, "relaxation_energy_eV": 0.18, "mean_phonon_energy_meV": null, "huang_rhys_factor": null, "classical_barrier_to_nonradiative_capture_eV": null, "emission_peak_if_radiative_eV": 1.26, "emission_width_at_300_K_eV": 0.23}}, "ground_state": {"method": "r²SCAN", "program": "our DFT code", "energy_above_hull_meV_per_atom": 0, "magnetic_order": "none"}, "notes_on_the_results": {"notes": ["Aligned by the mean electrostatic potential, HSE06's valence-band top lies 0.83 eV below r²SCAN's, and its conduction-band bottom 0.31 eV above r²SCAN's, whose gap is 1.31 eV with the supercell's settings. Unless it is said below, a deep level stays put while those edges move, so its depth changes by that edge's shift.", "The formation energies and levels are from single points in our DFT code with r²SCAN, at the same k-point, on the structures that VASP relaxed: the perfect cell's and the defect's at charges of +1, 0 and −1. The elements' energies are our DFT code's too, as the chemical potentials are. The structures, the spins, the orbitals that decide which states count and the relaxation that follows a capture are VASP's. So are r²SCAN's own gap and band edges above.", "At a charge of +1, with two unpaired electrons and 61% of the atoms' spin on one Ni, it has 2 O at 1.86 Å, where Cu had 2 O at 1.85 Å. At a charge of 0, with one unpaired electron and 77% of the atoms' spin on one Ni, it has 2 O at 1.85 Å, where Cu had 2 O at 1.85 Å. At a charge of −1, it has 2 O at 1.86 Å, where Cu had 2 O at 1.85 Å.", "At a charge of +1 the defect can capture an electron from the conduction-band bottom, which frees 1.44 eV. The atoms then move, by 0.8 amu^½ Å in mass-weighted distance, and give 0.18 eV to phonons, so the emission peaks at 1.26 eV. Of that relaxation, 0.14 eV is the correction for the cell's size, mostly for the ions' polarisation beyond it. The motion and its forces are only those within the cell. They relax too little within the cell for the phonons' energy to be told from noise, but by a classical estimate the band is 0.23 eV wide at half its height at 300 K. As it came, that energy is 68 meV, for a Huang–Rhys factor of 2.7, which is only for information. The two states' parabolas cross 2.2 eV up, which is the classical barrier to capture without light. Any error in HSE06's gap passes into these energies. This isn't the light of a transition within Ni's own d or f shells, which wasn't calculated. With so little relaxation the barrier can't be told from noise either. In our tests in GaN, this method's emission peaks were 0.15 to 0.9 eV too low.", "Only the nearest neighbours are listed, so longer bonds may be left out. HSE06 often makes so wide a gap too narrow, by a few tenths of an eV or, in the widest, by over 2 eV, so levels may lie further from one edge or both than is given, and one just inside the true gap may be missed. The edges' error also passes into the formation energies of charged states, and of those with a shallow or localised carrier."]}, "run_times": {"this_property": ["Our DFT code, r²SCAN single point, 5 runs: from 2 s (4 atoms, 256 k-points) to 2.4 min (80 atoms, 1 k-point, spin-polarised) on 4 vCPUs, summing to 5.4 min.", "Our DFT code, HSE06 single point with band energies (4 atoms, 432 k-points, bands at 2 k-points): 19 s on 16 vCPUs (AMD EPYC).", "Our DFT code, r²SCAN single point with band energies (4 atoms, 400 k-points, bands at 4 k-points): 3 s on 4 vCPUs (AMD EPYC).", "Our DFT code, r²SCAN DFPT Γ-point phonons, permittivity and Born charges with their ground state (4 atoms, 432 k-points, further k-points of its own for the field's response): 21 s on 4 vCPUs (AMD EPYC).", "pydefect, finite-size charge corrections, 19 runs: 2 to 4 s each on 4 vCPUs, summing to 53 s.", "Its runs, timed or not, include those on the perfect crystal, and any on an element, but not those behind its hull of competing phases."]}}